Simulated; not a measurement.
{"formula": "Cs2PaNp3O12", "space_group": "P-1", "property": "electric field gradients and quadrupole couplings", "method": {"name": "r²SCAN+U (U = 1 eV on Np)", "program": "dft", "known_error": "In our tests on 74 crystals, none a known magnet or with a U, 83 quadrupole couplings lay typically 10% from the measured ones, but small ones can be far off, and in four salts with nearly degenerate d orbitals Fe's Mössbauer splittings were mostly 1.6 to 3 times too large."}, "notes": ["The gradients are for atoms at rest. Vzz is the tensor's principal value of largest size. A coupling is the size of eQVzz/h, for the isotope's tabulated quadrupole moment Q (Stone, IAEA, INDC(NDS)-0833, 2021). A site's number counts its element's sites in the structure's order.", "Spin–orbit coupling is left out, which can move the gradients at and beside Pa and Np. In our tests it moved some heavy elements' by next to nothing, and Bi's in Bi₂Se₃ by over half.", "The gradients are those of the magnetic state, whose order, uneven filling of the orbitals or slight distortion can give a site a gradient or an asymmetry that the structure's symmetry forbids. Where it makes a site's atoms differ, the largest is given. An NQR line leaves out the hyperfine field of that order, which would split it.", "The remaining notes are on the crystal's structure and ground state.", "The crystal's structure is within 0.1 Å of space group C2/m.", "Few compounds of Pa have been made, so a missing competing phase is likelier than usual.", "The ground state's moments on neptunium are the spins alone, without the orbital moments that spin–orbit coupling brings. The real moments on neptunium, and their order, may be quite different, or they may vanish.", "With spin–orbit coupling a gap in r²SCAN+U is usually too narrow, so it needn't be nearer the real one than the gap without.", "r²SCAN+U can choose the wrong magnetic order, or give one to a crystal that really has none.", "With a U, an order of the f orbitals can distort a crystal far more than it really does."], "caution": "Some of these results are doubtful; see the notes after them.", "structure": {"cell": {"a": 7.889, "b": 7.899, "c": 7.903, "alpha": 60.23, "beta": 60.42, "gamma": 60.67}, "sites": [["Cs", "2i", 0.3949, 0.3857, 0.8632], ["Pa", "1a", 0, 0, 0], ["Np", "1b", 0, 0, 0.5], ["Np", "1f", 0.5, 0, 0.5], ["Np", "1g", 0, 0.5, 0.5], ["O", "2i", 0.0642, 0.6832, 0.1842], ["O", "2i", 0.0737, 0.0668, 0.2051], ["O", "2i", 0.0831, 0.6648, 0.5494], ["O", "2i", 0.3098, 0.3062, 0.4272], ["O", "2i", 0.3128, 0.934, 0.8186], ["O", "2i", 0.3356, 0.9199, 0.4464]], "relaxed_in": "r²SCAN+U (U = 1 eV on Np)", "starting_structure": "a calculated one from the Alexandria database"}, "values": {"sites": {"Cs": {"Vzz_1e21_V_per_m2": 0.44, "asymmetry": 0.92, "isotope": "133Cs", "quadrupole_coupling_size_MHz": 0.037, "highest_NQR_line_MHz": 0.007}, "Pa": {"Vzz_1e21_V_per_m2": null}, "Np1": {"Vzz_1e21_V_per_m2": null}, "Np2": {"Vzz_1e21_V_per_m2": null}, "Np3": {"Vzz_1e21_V_per_m2": null}, "O1": {"Vzz_1e21_V_per_m2": 2.34, "asymmetry": 0.36, "Vzz_axis": "towards a neighbouring Np", "isotope": "17O", "quadrupole_coupling_size_MHz": 1.45, "highest_NQR_line_MHz": 0.423}, "O2": {"Vzz_1e21_V_per_m2": 2.67, "asymmetry": 0.37, "Vzz_axis": "towards a neighbouring Np", "isotope": "17O", "quadrupole_coupling_size_MHz": 1.65, "highest_NQR_line_MHz": 0.484}, "O3": {"Vzz_1e21_V_per_m2": 3.69, "asymmetry": 0.44, "Vzz_axis": "towards a neighbouring Np", "isotope": "17O", "quadrupole_coupling_size_MHz": 2.29, "highest_NQR_line_MHz": 0.662}, "O4": {"Vzz_1e21_V_per_m2": 3.75, "asymmetry": 0.7, "Vzz_axis": "at 17° to its shortest bond (to Np)", "isotope": "17O", "quadrupole_coupling_size_MHz": 2.32, "highest_NQR_line_MHz": 0.646}, "O5": {"Vzz_1e21_V_per_m2": 2.17, "asymmetry": 0.35, "Vzz_axis": "towards a neighbouring Np", "isotope": "17O", "quadrupole_coupling_size_MHz": 1.34, "highest_NQR_line_MHz": 0.394}, "O6": {"Vzz_1e21_V_per_m2": 3.83, "asymmetry": 0.45, "Vzz_axis": "towards a neighbouring Np", "isotope": "17O", "quadrupole_coupling_size_MHz": 2.37, "highest_NQR_line_MHz": 0.685}}}, "ground_state": {"method": "r²SCAN+U", "program": "dft", "energy_above_hull_meV_per_atom": 7, "magnetic_order": "ferrimagnetic", "kind_of_order_is_decided_in_this_method": false}, "notes_on_the_results": {"notes": ["In 10²¹ V/m², Vzz comes out as +25.6 (asymmetry 0.37) at Pa, −16.0 (asymmetry 0.88) at Np1, +18.4 (asymmetry 0.77) at Np2 and +19.3 (asymmetry 0.77) at Np3. That isn't given as a value, since the f shell may be partly filled, and this calculation can't be relied on for which of its orbitals are filled.", "By Löwdin's projections, O3's p orbital along the axis of Vzz holds 1.47 electrons, and the two across it 1.62 each on average; O4's p orbital along the axis of Vzz holds 1.47 electrons, and the two across it 1.62 each on average; O6's p orbital along the axis of Vzz holds 1.46 electrons, and the two across it 1.62 each on average. These counts move charge from anions to cations, so they compare only between sites with like neighbours, and to about 0.03 electron. In our tests an imbalance of under 0.2 electron followed the gradient poorly.", "Where the asymmetry is near 1, Vzz's sign and axis say little.", "The remaining notes are on the crystal's structure and ground state.", "The crystal's relaxation began in space group R-3m with 18 atoms in the primitive cell, and didn't keep that symmetry.", "The magnetic order is undecided, since the lowest states are too close to rank with confidence.", "The electrons with a U may settle in several states, and this is the lowest that a search found in this cell."]}, "run_times": {"this_property": ["r²SCAN+U single point with electric field gradients (18 atoms, 144 k-points, spin-polarised): 3.2 min on 16 vCPUs (Intel Xeon).", "r²SCAN+U single point (18 atoms, 144 k-points, spin-polarised): 2.3 min on 16 vCPUs (Intel Xeon).", "Together these used 89 vCPU-minutes."]}}